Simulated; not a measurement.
{"formula": "EuMg3SiN4", "space_group": "I4_1/a", "property": "Mössbauer parameters", "of": {"nucleus": "151Eu"}, "method": {"name": "r²SCAN", "program": "dft", "known_error": "In our tests its isomer shifts missed 26 measured ones by 1.3 mm/s on average, of a range of 14."}, "notes": ["The parameters are for atoms at rest. Velocities are for the γ ray of 21.54 keV. The coupling is eQVzz, for the ground level's tabulated quadrupole moment Q of +903 mb (Stone, IAEA, INDC(NDS)-0833, 2021).", "The isomer shift is against EuF₃, from the density at the nucleus by a straight line that is fitted to the measured shifts of 26 sites. It spreads the shifts of Eu(II) about half as widely again as they are measured. For Eu(III) it has held only in oxides and a fluoride. Beside Cl and Br, r²SCAN left that ion partly divalent, and its shift 4 mm/s too low. We haven't compared this nucleus's calculated couplings with measured ones.", "Spin–orbit coupling is left out, which can move the gradients at and beside Eu. In our tests it moved some heavy elements' by next to nothing, and Bi's in Bi₂Se₃ by over half.", "The gradients are those of the magnetic state, whose order, uneven filling of the orbitals or slight distortion can give a site a gradient or an asymmetry that the structure's symmetry forbids.", "Where the asymmetry is near 1, the signs and Vzz's axis say little.", "The remaining notes are on the crystal's structure and ground state.", "r²SCAN can make the volume of a compound of divalent Eu 5% too small.", "r²SCAN puts europium's filled 4f states too high, so the real gap may be much wider than r²SCAN's.", "r²SCAN can choose the wrong magnetic order, or give one to a crystal that really has none."], "values": {"sites": {"Eu": {"isomer_shift_mm_per_s": -11.2, "quadrupole_coupling_mm_per_s": 21.63, "Vzz_1e21_V_per_m2": 17.2, "asymmetry": 0.82, "Vzz_axis": "at 80° to its shortest bond (to N)"}}}, "structure": {"origin_choice": 2, "cell": {"a": 11.492, "c": 13.536}, "sites": [["Eu", "16f", 0.2291, 0.0126, 0.4116], ["Mg", "16f", -0.003, 0.1146, 0.3209], ["Mg", "16f", 0.0185, 0.089, 0.0603], ["Mg", "16f", 0.0277, 0.0949, 0.5616], ["Si", "16f", 0.0382, 0.0711, 0.8045], ["N", "16f", 0.0399, 0.4006, 0.9151], ["N", "16f", 0.053, 0.4257, 0.6994], ["N", "16f", 0.0828, 0.4238, 0.1853], ["N", "16f", 0.0954, 0.4163, 0.4511]], "relaxed_in": "r²SCAN", "starting_structure": "a measured one from the Crystallography Open Database"}, "ground_state": {"method": "r²SCAN", "program": "dft", "energy_above_hull_meV_per_atom": 0, "magnetic_order": "ferromagnetic"}, "notes_on_the_results": {"notes": ["No hyperfine field is given, since in our tests at Eu and Gd its contact part was 3 to 8 times the whole measured field."]}, "run_times": {"this_property": ["r²SCAN single point with electric field gradients (72 atoms, 4×4×4 k-mesh, spin-polarised): 3.4 min on 16 vCPUs (AMD EPYC)."]}}